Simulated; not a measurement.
{"formula": "CaPdCu4", "space_group": "P-6m2", "property": "relaxed structure and formation energy", "method": {"name": "r²SCAN", "program": "dft", "known_error": "On alloys and other crystals with few anions or none in our tests, it missed measured formation enthalpies by 0.05 eV per atom and volumes by 1.5% on average. Its competing phases and elements may have used one too. Put on one zero, their energies agreed within 0.13 meV per atom in nine of ten, but about one magnetic run in fifty ended in another state."}, "notes": ["A learned potential took the relaxation's first steps, and DFT finished it. No distortion of lower symmetry was looked for, except any that an order of spins or orbitals brings, so the crystal may be unstable against one.", "The hull is built from a list of measured and predicted phases of these elements, in the same method. Most of those were relaxed by a learned potential and then loosely by DFT, which in a few left the potential's cell as it was.", "In our tests the cohesive energies of 22 transition metals missed by 0.4 eV per atom on average, and a compound carries its elements' errors in proportion.", "The states at the Fermi level are averaged over about 0.1 eV.", "A label such as Cu1 counts that element's sites, in the structure's order.", "The formation energy is relative to fcc Ca, fcc Pd (ferromagnetic in r²SCAN, unlike the real metal; the moments lower it by about 10 meV per atom) and fcc Cu."], "structure": {"cell": {"a": 5.067, "c": 4.134}, "sites": [["Ca", "1a", 0, 0, 0], ["Pd", "1c", "1/3", "2/3", 0], ["Cu", "1e", "2/3", "1/3", 0], ["Cu", "3k", 0.5038, 0.4962, 0.5]], "relaxed_in": "r²SCAN", "before_relaxation": {"source": "a calculated one, made by putting other elements into a structure from the Materials Project or the Crystallography Open Database and relaxing it with the learned potential PET-OMat", "space_group": "P-6m2", "cell": {"a": 5.108, "c": 4.183}, "sites": [["Ca", "1a", 0, 0, 0], ["Pd", "1c", "1/3", "2/3", 0], ["Cu", "1e", "2/3", "1/3", 0], ["Cu", "3k", 0.5035, 0.4965, 0.5]]}}, "values": {"formation_energy_eV_per_atom": -0.248, "energy_above_hull_meV_per_atom": 0, "cohesive_energy_eV_per_atom": 3.87, "band_gap_eV": 0.0, "states_at_fermi_level_per_eV_per_atom": 0.3, "unenhanced_sommerfeld_coefficient_mJ_per_K2_per_mol_of_atoms": 0.7, "density_g_per_cm3": 7.24, "volume_Å3_per_atom": 15.32, "magnetic_order": "none", "dimensions_of_bonding": 3, "is_polar": false, "nearest_neighbours_Å": {"Cu–Cu": 2.48, "Pd–Cu": 2.55, "Ca–Pd": 2.93}, "neighbours": {"Ca": "3 Pd at 2.93 Å and 15 Cu (3 at 2.93 and 12 at 3.27 Å)", "Pd": "9 Cu (6 at 2.55 and 3 at 2.93 Å) and 3 Ca at 2.93 Å", "Cu1": "6 Cu at 2.51 Å, 3 Pd at 2.93 Å and 3 Ca at 2.93 Å", "Cu2": "6 Cu (2 at 2.48, 2 at 2.51 and 2 at 2.59 Å), 2 Pd at 2.55 Å and 4 Ca at 3.27 Å [distorted icosahedron]"}, "lowest_mixture_of_other_formulas": [{"formula": "CaCu5", "space_group": "P6/mmm", "share_of_atoms": 0.333, "formation_energy_eV_per_atom": -0.115, "structure_is_from": "the Materials Project"}, {"formula": "Ca2Pd3Cu", "space_group": "R-3m", "share_of_atoms": 0.333, "formation_energy_eV_per_atom": -0.629, "structure_is_from": "Alexandria"}, {"formula": "Cu", "share_of_atoms": 0.333}], "energy_above_that_mixture_meV_per_atom": 0}, "notes_on_the_results": {"notes": ["Another structure of this formula, one from Alexandria in space group F-43m, lies 44 meV per atom above the crystal.", "No lower state came from starting with parallel spins.", "Its electrons could fill whole bands, but these overlap the next by at least 1.47 eV."]}, "run_times": {"relaxation_and_ground_state": ["The learned potential PET-MAD, first guess at the structure, which DFT may not use (6 atoms): 11 s on 4 vCPUs (AMD EPYC).", "r²SCAN single point, 5 runs (6 atoms): from 8 s (441 k-points, spin-polarised, light settings) to 18 s (1,200 k-points) on 4 vCPUs (AMD EPYC), summing to 58 s.", "r²SCAN relaxation (6 atoms, 576 k-points, 4 steps): 16 s on 4 vCPUs (AMD EPYC).", "r²SCAN single point with band energies (6 atoms, 640 k-points, bands at 209 k-points): 21 s on 4 vCPUs (AMD EPYC).", "Together these used 7.1 vCPU-minutes."]}}